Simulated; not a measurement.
{"material": "amorphous Hf₅₃Ti₁₉Ta₁₈Zr₁₀ oxide", "family": "amorphous high-κ oxides", "design": {"base": "Hf", "second": "Zr", "second_percent": 10, "third": "Ti", "third_percent": 19, "fourth": "Ta", "fourth_percent": 18, "nitrogen": 0}, "nominal_atomic_percent": {"Hf": 17.15, "O": 67.64, "Ta": 5.83, "Ti": 6.15, "Zr": 3.24}, "method": "One cell of this glass, which learned potentials quenched from the melt and DFT then relaxed. One cell's values scatter about the glass's. Springs kept the hot anions from pairing. So fast a quench leaves more disorder than a real glass has, and the composition may really crystallise or unmix. VASP then calculated the cells in r²SCAN+rVV10 at one k-point, without spin. A cell counts as relaxed if no force is over 0.15 eV/Å. A learned potential proposes how the ions follow a strain or a field, and directions in which it slides are pinned. That can leave one cell's modulus a fifth too high. The moduli are Voigt's averages, an upper bound. Neighbours are counted within 1.32 times the cation's usual distance to its three nearest anions, and their means are over the cations. The mean bond length averages each kind of bond's median. The formation energy is from the elements' crystals and molecules, whose runs had their own cutoff and k-meshes, with no correction. The electrons' responses are plain r²SCAN's. The spectrum is of independent electrons on a finer mesh, with the empty bands raised by HSE06's shift. Tauc's line is fitted where α is 30,000 to 200,000 per cm, and no gap is given where it ends well below the cells' lowest transitions. The index is at 633 nm, from ε∞ in a finite field, with that spectrum's dispersion.", "check_against_measurements": {"summary": "Against measurements on dense films and bulk glasses of oxides and oxynitrides, this method's mean error, and its root-mean-square error in a change, were: density 1% low and 5% (45 cases); Young's modulus 18% low and 21% (29 cases); index 1% high and 3% (34 cases); dielectric constant κ 3% low and 37% (76 cases); Tauc gap 13% low and 23% (31 cases, and 1 with no value). Over amorphous materials of all sorts, they were 1% high and 2% for 50 bond lengths, and 1% high and 13% for 53 coordination numbers. No formation energy or thermal conductivity was compared.", "properties": {"density": {"bar": "met", "least_change_taken_as_resolved": "12%"}, "Young's modulus": {"bar": "missed, with an error in a change of 21% (23% among films), against a bar of 11% and 64% for predicting no change", "least_change_taken_as_resolved": "26%"}, "refractive index": {"bar": "missed, with an error in a change of 4.1% among films, against a bar of 3.5% and 19% for predicting no change", "least_change_taken_as_resolved": "7%"}, "dielectric constant κ": {"bar": "missed, with an error in a change of 37% (45% among films), against a bar of 15% and 90% for predicting no change", "least_change_taken_as_resolved": "57%"}, "Tauc gap": {"bar": "missed, with an error in a change of 23%, against a bar of 9% and 39% for predicting no change", "least_change_taken_as_resolved": "26%"}, "mean bond length": {"bar": "missed, with an error in a change of 2.7% among films, against a bar of 2% and 22% for predicting no change", "least_change_taken_as_resolved": "4%"}, "mean coordination number": {"bar": "missed, with an error in a change of 13% (15% among films), against a bar of 10% and 69% for predicting no change", "least_change_taken_as_resolved": "17%"}}}, "atoms_in_the_cell": {"Hf": 17, "O": 67, "Ta": 6, "Ti": 6, "Zr": 3}, "density_g_per_cm3": 7.362, "youngs_modulus_gpa": 113.273, "mean_coordination": 5.969, "mean_bond_length_angstrom": 2.048, "formation_energy_ev_per_atom": -3.489, "static_dielectric_constant": 18.221, "refractive_index": 2.088, "tauc_gap_ev": 4.649, "bulk_modulus_gpa": 90.196, "shear_modulus_gpa": 43.881, "electronic_dielectric_constant": 4.208, "hse06_gap_between_levels_at_gamma_ev": 4.546, "failures": [], "structure_from_the_learned_potential": {"cubic_cell_side_angstrom": 10.933, "positions_angstrom": {"Hf": [[0.952, 4.985, 6.352], [2.996, 8.26, 6.17], [8.151, 9.936, 3.258], [3.494, 2.747, 5.649], [8.819, 5.241, 5.211], [6.732, 3.046, 10.642], [1.788, 0.958, 0.35], [9.074, 7.497, 7.554], [9.351, 10.801, 6.404], [5.815, 5.585, 6.385], [5.839, 10.599, 5.107], [9.441, 0.628, 0.065], [2.466, 0.344, 3.547], [10.076, 3.648, 1.235], [1.129, 8.827, 1.153], [4.45, 8.8, 0.068], [10.435, 6.405, 10.283]], "O": [[0.066, 10.265, 10.644], [6.038, 0.252, 7.384], [2.412, 9.607, 10.545], [10.826, 10.831, 7.941], [1.396, 6.958, 5.731], [3.621, 1.56, 7.561], [10.233, 6.423, 4.244], [10.339, 3.813, 5.32], [8.332, 9.399, 7.864], [1.666, 5.538, 8.082], [8.783, 10.813, 1.628], [3.073, 5.23, 2.043], [5.42, 1.701, 5.46], [7.773, 10.051, 5.356], [6.183, 5.868, 8.328], [1.741, 9.447, 4.754], [6.677, 0.415, 3.316], [9.241, 3.016, 3.007], [1.724, 3.095, 6.926], [1.157, 10.562, 2.098], [9.324, 5.513, 0.918], [10.278, 7.862, 0.723], [3.348, 4.773, 9.849], [2.314, 10.24, 7.398], [7.791, 8.081, 2.217], [3.137, 8.576, 1.647], [4.042, 6.561, 6.894], [5.556, 5.859, 4.433], [7.909, 5.842, 3.41], [10.749, 7.854, 8.794], [2.347, 2.96, 0.874], [9.978, 8.834, 3.327], [0.673, 4.423, 2.303], [5.628, 10.095, 1.064], [4.89, 3.845, 6.647], [3.482, 2.407, 3.597], [0.315, 4.471, 10.49], [1.546, 6.703, 0.012], [4.708, 10.14, 9.362], [10.82, 1.401, 6.117], [0.009, 1.845, 0.716], [5.072, 7.132, 1.841], [7.365, 4.02, 6.082], [2.506, 8.006, 8.236], [4.548, 9.529, 6.334], [4.485, 7.077, 9.96], [4.316, 10.658, 3.73], [7.703, 6.683, 6.196], [6.229, 8.732, 4.071], [9.549, 0.406, 4.285], [1.695, 1.167, 9.275], [1.243, 7.495, 2.811], [7.791, 0.532, 9.886], [2.323, 4.373, 4.774], [6.594, 8.399, 10.19], [1.012, 2.037, 3.415], [8.543, 6.61, 9.325], [10.176, 8.763, 6.084], [2.387, 1.008, 5.504], [6.362, 2.733, 8.712], [8.628, 2.691, 0.111], [6.551, 4.988, 0.01], [8.195, 1.528, 6.733], [3.361, 0.667, 1.593], [5.736, 2.033, 1.014], [10.043, 5.802, 6.843], [3.617, 7.557, 4.313]], "Ta": [[1.449, 1.194, 7.322], [6.307, 7.098, 3.233], [2.137, 4.78, 0.263], [6.559, 2.41, 6.885], [10.322, 2.15, 4.279], [0.332, 8.158, 4.602]], "Ti": [[5.228, 0.576, 2.033], [6.515, 6.482, 9.903], [2.261, 3.737, 3.01], [3.183, 7.076, 2.709], [3.238, 6.335, 8.606], [4.178, 10.814, 7.757]], "Zr": [[6.848, 10.046, 9.051], [1.063, 9.454, 8.926], [9.427, 6.936, 2.396]]}}, "structure_relaxed_by_dft": {"cubic_cell_side_angstrom": 10.907, "positions_angstrom": {"Hf": [[0.942, 4.98, 6.341], [2.99, 8.248, 6.162], [8.131, 9.898, 3.232], [3.486, 2.751, 5.648], [8.798, 5.222, 5.199], [6.712, 3.017, 10.616], [1.792, 0.953, 0.367], [9.044, 7.491, 7.528], [9.328, 10.772, 6.388], [5.797, 5.589, 6.355], [5.843, 10.57, 5.116], [9.421, 0.627, 0.039], [2.465, 0.337, 3.551], [10.048, 3.627, 1.22], [1.113, 8.81, 1.154], [4.434, 8.778, 0.083], [10.402, 6.379, 10.242]], "O": [[0.061, 10.218, 10.629], [6.024, 0.263, 7.366], [2.406, 9.587, 10.53], [10.787, 10.812, 7.936], [1.403, 6.941, 5.719], [3.616, 1.574, 7.552], [10.224, 6.396, 4.231], [10.315, 3.799, 5.334], [8.315, 9.395, 7.852], [1.643, 5.546, 8.079], [8.762, 10.801, 1.61], [3.077, 5.217, 2.037], [5.39, 1.698, 5.446], [7.768, 9.993, 5.338], [6.171, 5.855, 8.306], [1.743, 9.429, 4.743], [6.672, 0.418, 3.329], [9.217, 3.051, 3.007], [1.713, 3.102, 6.93], [1.159, 10.548, 2.098], [9.295, 5.487, 0.901], [10.257, 7.828, 0.713], [3.351, 4.752, 9.821], [2.309, 10.225, 7.378], [7.772, 8.052, 2.192], [3.123, 8.566, 1.652], [4.031, 6.55, 6.874], [5.535, 5.819, 4.397], [7.896, 5.826, 3.405], [10.723, 7.835, 8.77], [2.344, 2.941, 0.871], [9.961, 8.805, 3.299], [0.687, 4.427, 2.265], [5.634, 10.055, 1.077], [4.877, 3.844, 6.636], [3.467, 2.404, 3.595], [0.316, 4.446, 10.454], [1.554, 6.685, 0.012], [4.692, 10.124, 9.356], [10.803, 1.382, 6.092], [0.004, 1.828, 0.723], [5.063, 7.121, 1.805], [7.342, 4.024, 6.06], [2.506, 7.998, 8.216], [4.549, 9.499, 6.34], [4.466, 7.064, 9.934], [4.315, 10.629, 3.74], [7.673, 6.677, 6.172], [6.206, 8.716, 4.052], [9.528, 0.388, 4.264], [1.69, 1.153, 9.262], [1.246, 7.473, 2.812], [7.733, 0.555, 9.873], [2.315, 4.37, 4.771], [6.567, 8.371, 10.168], [1.003, 2.037, 3.413], [8.522, 6.593, 9.297], [10.159, 8.742, 6.074], [2.387, 1.014, 5.502], [6.343, 2.733, 8.688], [8.615, 2.687, 0.089], [6.541, 4.962, 0.014], [8.177, 1.529, 6.672], [3.368, 0.657, 1.604], [5.727, 2.014, 1.028], [10.015, 5.803, 6.821], [3.627, 7.555, 4.3]], "Ta": [[1.438, 1.2, 7.311], [6.291, 7.081, 3.212], [2.13, 4.767, 0.261], [6.533, 2.416, 6.861], [10.281, 2.14, 4.272], [0.33, 8.133, 4.584]], "Ti": [[5.23, 0.56, 2.05], [6.496, 6.458, 9.888], [2.264, 3.732, 3.008], [3.181, 7.059, 2.703], [3.23, 6.318, 8.596], [4.164, 10.799, 7.747]], "Zr": [[6.82, 10.025, 9.035], [1.06, 9.432, 8.908], [9.409, 6.898, 2.381]]}}, "run_times": ["melt and quench on the learned potential PET-MAD-S 1.6 (with VASP's single points, to correct its pressure), 6 runs (99 to 102 atoms): 5,203 to 6,144 s each on 4 vCPUs (AMD EPYC).", "r²SCAN+rVV10 relaxation in VASP, 6 runs (99 to 102 atoms): 461 to 2,030 s each on 16 vCPUs (AMD EPYC, Intel Xeon).", "r²SCAN response to a field in VASP, 4 runs (99 to 102 atoms): 1,815 to 2,434 s each on 16 vCPUs (AMD EPYC, Intel Xeon).", "r²SCAN+rVV10 force constants in VASP, 4 runs (99 to 102 atoms): 952 to 1,127 s each on 16 vCPUs (AMD EPYC).", "r²SCAN+rVV10 elastic constants in VASP, 6 runs (99 to 102 atoms): 940 to 3,419 s each on 16 vCPUs (AMD EPYC, Intel Xeon).", "HSE06 levels in VASP, 4 runs (99 to 102 atoms): 193 to 335 s each on 16 vCPUs (AMD EPYC, Intel Xeon).", "r²SCAN optical spectrum in VASP, 4 runs (99 to 102 atoms): 650 to 1,174 s each on 16 vCPUs (AMD EPYC, Intel Xeon)."]}